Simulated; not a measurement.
{"formula": "BaSrInNbO6", "space_group": "F-43m", "property": "Seebeck coefficient against doping and temperature", "of": {"carriers": "holes"}, "method": {"name": "Boltzmann equation at a constant relaxation time, on r²SCAN's bands with spin–orbit coupling", "program": "The DFT code and BoltzTraP2 26.3.1", "known_error": "In our only tests with gaps over 1 eV in r²SCAN, on three oxides and TiCoSb, whose gaps reach 2.2 eV, it fell short of all 14 measured coefficients, typically by a third."}, "notes": ["BoltzTraP2 interpolated the bands from 68 k-points that symmetry leaves distinct, and misses further points near the edges by about 1 meV.", "Each mass is that of one parabolic band with as many holes and the same conductivity or Seebeck coefficient.", "While one sign of carrier conducts, the coefficient depends on how the relaxation time changes with energy, and not on its length. The second set of values has scattering in proportion to the density of states, which in doped crystals missed measurements by more, nearly always falling short, and sometimes had the wrong sign.", "Doping only moves the Fermi level in the static crystal's bands, which is crude at 10²¹ per cm³. Phonon drag and polarons are left out, and whether the crystal can be so doped or so heated isn't calculated.", "The remaining notes are on the crystal's structure and ground state.", "In a wide-gap oxide of Ti, V, Nb, Ta, Mo or W, the gap in r²SCAN is typically 0 to 15% below the measured edge of absorption, by our tests."], "caution": "Some of these results are doubtful; see the notes after them.", "structure": {"cell": {"a": 8.243}, "sites": [["Ba", "4a", 0, 0, 0], ["Sr", "4b", 0.5, 0.5, 0.5], ["In", "4c", 0.25, 0.25, 0.25], ["Nb", "4d", 0.75, 0.75, 0.75], ["O", "24g", 0.5096, 0.25, 0.25]], "relaxed_in": "r²SCAN", "starting_structure": "a calculated one from the Materials Project"}, "values": {"net_doping_per_cm3": [1e+18, 1e+19, 1e+20, 1e+21], "seebeck_coefficient_microvolt_per_K": {"300 K": [740, 542, 346, 162], "600 K": [818, 620, 422, 227], "900 K": [859, 661, 463, 266]}, "seebeck_coefficient_with_scattering_by_density_of_states_microvolt_per_K": {"300 K": [671, 473, 282, 129], "600 K": [773, 575, 378, 188], "900 K": [818, 620, 422, 227]}, "conductivity_over_relaxation_time_1e18_per_ohm_m_s": {"300 K": [0.013, 0.13, 1.3, 13], "600 K": [0.012, 0.12, 1.2, 12], "900 K": [0.011, 0.11, 1.1, 11]}, "fermi_level_below_the_valence_band_top_eV": {"300 K": [-0.15, -0.09, -0.03, 0.05], "600 K": [-0.36, -0.24, -0.12, 0.01], "900 K": [-0.6, -0.42, -0.24, -0.05]}, "conductivity_mass_in_electron_masses": {"300 K": [2.1, 2.1, 2.1, 2.1], "600 K": [2.3, 2.3, 2.3, 2.3], "900 K": [2.5, 2.5, 2.5, 2.6]}, "seebeck_mass_in_electron_masses": {"300 K": [6.7, 6.7, 6.8, 6.8], "600 K": [6.2, 6.2, 6.2, 6.0], "900 K": [5.7, 5.7, 5.7, 5.6]}, "highest_power_factor_over_relaxation_time_1e10_W_per_m_K2_s": {"300 K": 35, "600 K": 63, "900 K": 77}, "doping_at_that_power_factor_per_cm3": {"300 K": 1e+21, "600 K": 1e+21, "900 K": 1e+21}, "seebeck_coefficient_at_that_power_factor_microvolt_per_K": {"300 K": 162, "600 K": 227, "900 K": 266}, "gap_of_these_bands_eV": 4.09}, "ground_state": {"method": "r²SCAN", "program": "dft", "energy_above_hull_meV_per_atom": 23, "magnetic_order": "none"}, "notes_on_the_results": {"notes": ["The bands have a gap of 4.09 eV, against a gap of 4.10 eV without spin–orbit coupling.", "Within 0.3 eV of their top, the valence bands have maxima at Γ (one valley, shared by 2 bands), at Γ (one valley, 0.02 eV lower), at L (4 valleys, 0.17 eV lower) and at L (4 valleys, 0.22 eV lower). Valleys with a barrier of under 15 meV between them count as one.", "The highest power factor is sought among the dopings of 10¹⁷ to 10²¹ per cm³ that give the coefficient the carriers' own sign, and leave the Fermi level within 0.5 eV of the gap. At 300, 600 and 900 K it is still rising at one of those limits."]}, "run_times": {"this_property": ["r²SCAN+SOC single point with band energies (10 atoms, 4×4×4 k-mesh, bands at 20 k-points): 22 s on 4 vCPUs (Intel Xeon).", "r²SCAN+SOC single point with band energies (10 atoms, 4×4×4 k-mesh, bands at 72 k-points): 16 s on 16 vCPUs (AMD EPYC).", "BoltzTraP2, band interpolation and Boltzmann transport (10 atoms, 26 bands, 68 irreducible k-points): 9 s on 4 vCPUs (AMD EPYC).", "BoltzTraP2, band interpolation and search for valleys (10 atoms, 26 bands, 68 irreducible k-points): 3 s on 4 vCPUs (AMD EPYC).", "Together these used 6.5 vCPU-minutes."]}}